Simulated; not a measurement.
{"formula": "Cs2Ba3(P2O7)2", "space_group": "P2_12_12_1", "property": "relaxed structure and ground state", "method": {"name": "vdW-DF2", "program": "VASP 6.6.1", "in_general": "The crystal is relaxed with density functional theory in VASP, a plane-wave PAW code, using vdW-DF2, a nonlocal van der Waals functional, with spin. DFT starts from a learned potential's guess (PET-MAD or PET-OMat) where that lies near the starting structure, and from the starting structure too where the guess goes far. A few collinear magnetic orders are tried wherever a moment survives, and the relaxation keeps the starting symmetry unless such an order lowers it. All this is at 0 K, for perfectly ordered crystals, without zero-point energy, spin–orbit coupling or a Hubbard U. VASP gives the energies, forces and stresses, and our own optimiser moves the atoms and the cell, with the stress corrected for the finite cutoff."}, "values": {"volume_Å3_per_atom": 18.74, "density_g_per_cm3": 3.95, "formation_energy_eV_per_atom": -2.762, "band_gap_eV": 4.44, "least_direct_gap_eV": 4.44, "magnetic_order": "none"}, "structure": {"cell": {"a": 9.187, "b": 9.817, "c": 19.115}, "sites": [["Cs", "4a", 0.0827, 0.1916, 0.1277], ["Cs", "4a", 0.234, 0.6656, 0.8291], ["Ba", "4a", 0.065, 0.0283, 0.5076], ["Ba", "4a", 0.0847, 0.1478, 0.885], ["Ba", "4a", 0.2518, 0.6675, 0.163], ["P", "4a", 0.0213, 0.8715, 0.0111], ["P", "4a", 0.1036, 0.9562, 0.7144], ["P", "4a", 0.1181, 0.956, 0.2946], ["P", "4a", 0.2134, 0.5912, 0.4943], ["O", "4a", 0.0047, 0.4831, 0.7249], ["O", "4a", 0.03, 0.304, 0.5576], ["O", "4a", 0.0362, 0.49, 0.2306], ["O", "4a", 0.0473, 0.7655, 0.0691], ["O", "4a", 0.0864, 0.8145, 0.6817], ["O", "4a", 0.1114, 0.0723, 0.66], ["O", "4a", 0.1138, 0.7159, 0.5046], ["O", "4a", 0.1165, 0.4651, 0.458], ["O", "4a", 0.146, 0.9914, 0.3724], ["O", "4a", 0.1457, 0.9749, 0.0006], ["O", "4a", 0.1683, 0.3889, 0.9378], ["O", "4a", 0.173, 0.8098, 0.2791], ["O", "4a", 0.223, 0.4634, 0.0635], ["O", "4a", 0.2291, 0.0596, 0.2501]], "relaxed_in": "vdW-DF2", "starting_structure": "a measured one from the Crystallography Open Database", "before_relaxation": {"space_group": "P2_12_12_1", "cell": {"a": 9.017, "b": 9.606, "c": 18.689}, "sites": [["Cs", "4a", 0.0827, 0.1917, 0.1283], ["Cs", "4a", 0.2325, 0.6683, 0.8304], ["Ba", "4a", 0.0671, 0.0263, 0.5092], ["Ba", "4a", 0.0837, 0.147, 0.8845], ["Ba", "4a", 0.2485, 0.6662, 0.163], ["P", "4a", 0.0193, 0.8733, 0.0101], ["P", "4a", 0.1033, 0.9589, 0.7141], ["P", "4a", 0.1192, 0.9559, 0.2944], ["P", "4a", 0.2122, 0.5924, 0.4945], ["O", "4a", 0.0076, 0.4829, 0.7265], ["O", "4a", 0.0327, 0.3072, 0.5587], ["O", "4a", 0.0329, 0.4915, 0.2318], ["O", "4a", 0.0467, 0.7639, 0.0676], ["O", "4a", 0.0872, 0.817, 0.68], ["O", "4a", 0.1141, 0.0754, 0.6603], ["O", "4a", 0.1149, 0.7193, 0.5041], ["O", "4a", 0.1158, 0.4661, 0.4591], ["O", "4a", 0.1437, 0.9924, 0.3729], ["O", "4a", 0.1456, 0.9754, 0.0007], ["O", "4a", 0.1679, 0.3882, 0.9384], ["O", "4a", 0.1747, 0.8087, 0.2803], ["O", "4a", 0.225, 0.4612, 0.0643], ["O", "4a", 0.2344, 0.0559, 0.2519]]}}, "measured": ["The calculation began from the structure of COD 7037898 (Li et al., Dalton Transactions, 2016, doi:10.1039/c5dt05026j)."], "notes_on_the_results": {"notes": ["Relaxed Cs₂Ba₃(P₂O₇)₂: space group P2_12_12_1, 92 atoms in the primitive cell, 18.74 Å³ per atom, 3.95 g/cm³", "Neighbours: Cs1 has 11 O at 2.99 to 3.76 Å [1 more O at 3.87 Å]. Cs2 has 10 O at 3.10 to 3.64 Å [1 more O at 3.95 Å]. Ba1 has 8 O at 2.66 to 3.10 Å. Ba2 has 7 O at 2.60 to 3.04 Å [3 more O at 3.63 to 3.70 Å]. Ba3 has 7 O at 2.72 to 2.94 Å [distorted BaO₇ pentagonal bipyramid]. P1, P2, P3 and P4 have 4 O at 1.53 to 1.69 Å. O1, O2, O4, O6, O10, O11, O12 and O13 have 1 P at 1.54 to 1.55 Å, 2 Ba at 2.66 to 3.04 Å and 1 Cs at 3.17 to 3.54 Å. O3 has 1 P at 1.53 Å, 1 Ba at 2.94 Å and 3 Cs (1 at 3.21, 1 at 3.53 and 1 at 3.56 Å). O5 has 1 P at 1.53 Å, 1 Ba at 2.60 Å and 2 Cs at 3.21 and 3.45 Å. O7 has 1 P at 1.54 Å, 2 Ba at 2.87 and 3.10 Å and 2 Cs at 3.12 and 3.76 Å. O8 and O14 have 2 P at 1.67 to 1.69 Å (132 to 135° apart) and 2 Cs at 2.99 to 3.31 Å. O9 has 1 P at 1.55 Å, 2 Ba at 2.71 and 2.84 Å and 2 Cs at 3.62 and 3.64 Å. The shortest Ba–P distance is 3.39 Å and Cs–P 3.51 Å.", "Formation energy: −2.762 eV per atom, from bcc Cs (space group Im-3m), bcc Ba (space group Im-3m), black P (space group Cmce; measured enthalpies usually start from red P or else from white P, which lies higher) and O₂ molecules.", "Magnetism: no moments survive from a start with parallel spins.", "Band gap (vdW-DF2): 4.44 eV, direct, at Γ."]}, "run_times": {"this_calculation": ["The learned potential PET-MAD, first guess at the structure, which DFT may not use (92 atoms): 31 s on 4 vCPUs (AMD EPYC).", "VASP, vdW-DF2 single point, 2 runs (92 atoms): 26 min (4 k-points, spin-polarised, light settings) and 31 min (18 k-points) on 32 vCPUs (AMD EPYC).", "The learned potential PET-OMat, finite-difference Hessian to precondition DFT's relaxation (92 atoms): 38 s on 4 vCPUs (AMD EPYC).", "VASP, vdW-DF2 relaxation (92 atoms, 4 k-points, 6 steps): 4.0 h on 32 vCPUs (AMD EPYC).", "VASP, vdW-DF2 single point with band energies (92 atoms, 8 k-points, bands at 37 k-points): 80 min on 32 vCPUs (AMD EPYC).", "Together these used 200 vCPU-hours."]}}